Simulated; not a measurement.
{"what": "The least recoil energy that knocks NH₃ off a surface, as in sputtering and in the ion step of plasma atomic layer etching", "surface": "a rearranged form of amorphous Si₃N₄ with NH₂ and NH, then modified (added HCl: 4 in the cell, or 3.4 per nm²)", "kick": "It's given to the group NH₃, led by its N, along the outward normal. All its atoms get the same velocity, whereas a real collision usually hits one. Of a recoil of the N alone, only 82% would be the motion of the group as a whole, so its threshold could be quite different.", "series": "Other records change the material, its ending, the modifier, its coverage, the kicked atoms or the angle.", "method": "Born–Oppenheimer molecular dynamics in plane-wave PAW DFT, with r²SCAN in VASP, a cutoff of 400 eV and no dipole correction. It has Γ alone, Gaussian smearing of 0.08 eV, whose free energy it follows, and the PAW files Cl, H, N and Si.", "search": "The kicked atoms are given one common velocity, and the rest start still, at 0 K. Velocity Verlet moves them on VASP's forces, with no thermostat and a time step that keeps each move under about 0.1 Å. As bonds stretch, the electrons are solved again from spin-polarised starts, and a lower state is taken. A trial near the threshold then goes back to about where that state became the lower. The energy that it still gains is added to the outward motion of the kicked atoms and their ligands. A trial ends once the leading atom has turned back, or has come clear, with whatever it carries, by 2.5 Å more than the covalent radii's sum and at least 4 Å, or by 0.8 Å less once it's over the whole slab and pulled by under 0.2 eV/Å. One that does neither in 1.6 ps or 700 steps, or that nears the slab's next image, counts as not leaving. One that is clear counts as leaving if it has energy to spare. That is its kinetic energy along the normal, less the binding that remains and the numerical drift of the total energy, of which a hot molecule, or one with atoms that weren't kicked, is charged only its rise's share. The binding comes from the slab and the fragment calculated apart, each neutral and as it stands. Kicks are tried until one that takes it off and one that doesn't lie within 6%. That assumes that a stronger kick never does less, which can fail where the atom runs into others or can take them with it. Where that seemed likely, a weaker kick was tried too.", "limits": "This is one site and one direction, and counts only the first flight. What leaves is taken to be neutral, and the electrons stay in their lowest state that was found. Their total spin is free to change, which a real flight may be too quick for, and would then cost more. There are no vibrations, which would spread the threshold, and no spin–orbit coupling, which would lower it for a heavy open-shell atom. It isn't the ion energy at which sputtering begins, since an ion passes on only part of its energy, and that has to be turned outwards.", "check_against_measurements": "Three thresholds in r²SCAN were checked against electron-beam damage. A threshold's largest part is the energy to free an atom, which was checked by 24 elements' cohesive energies, without zero-point or spin–orbit terms. In r²SCAN those are a mean of 0.36 eV (6%) off, and the differences between elements 0.51 eV (25%), of which 94% have the right sign. The three thresholds meet the marks that were set beforehand, and those differences miss theirs, of 20%. Neither check has a surface of this sort, so it's unchecked.", "slab": "Cl₄H₃₂N₄₆Si₃₁, over 116 Å². The slab was cut from a glass that learned NEP potentials quenched from the melt, and that r²SCAN+rVV10 relaxed to zero stress. Its lower part is held, and the cut bonds there are capped with H. The learned PET-MAD-S 1.6 annealed both the glass and the slab's top, and r²SCAN+rVV10 then chose among several forms. This is one patch of 1.2 nm² of one glass, whose sites differ from each other and from other patches'. Its top has tetrahedra that share an edge, which may be unusually reactive. All that, and any count in its name, describes the surface as it was first made. A further search with nothing added, on learned potentials and then in DFT, found a rearranged form, which is the start here. Its energy against the first, in eV a cell, is -0.89 in r²SCAN+rVV10, -1.07 in RPBE and -0.80 in rev-vdW-DF2. Back bonds broken: 3 Si–N. New ones: 2 Si–N. It has 2 more NH and 1 fewer NH₂. Pairs of tetrahedra that share an edge, which may be unusually reactive: 6, against 5 at first. A real surface needn't have this form. The modified layer is the lowest, in r²SCAN+rVV10 in our DFT code, of those that learned potentials proposed after 5,810 trial structures. A plasma leaves a layer that is less ordered, and often thicker. Its lattice is r²SCAN+rVV10's, from our DFT code. Its free atoms were relaxed in r²SCAN in VASP, to a largest force of 0.03 eV/Å.", "threshold_in_r²SCAN": {"eV": 4.18, "between_eV": [3.987, 4.206], "found": "where the spare energy vanishes, by interpolation", "the_N_leaves_just_above_it_as": "NH₃", "ratio_to_the_frozen_removal_energy": 1.17}, "the_kicked_atoms": {"about": "In r²SCAN, before the kick. Bonds are judged by distance, up to 1.25 times the covalent radii's sum, but none is counted between a compound's cations, and only one for an H on a non-metal. Bader's charges scatter by about 0.1 e between like atoms.", "kicked_mass_Da": 17.0, "depth_of_the_N_under_the_highest_atom_Å": 2.0, "bonds_to_the_rest_Å": {"N–Si": [1.81]}, "bonds_within_the_group_Å": {"N–H": [1.03, 1.06, 1.06]}, "Bader_charges_e": {"the_kicked_N": -1.62, "the_whole_group": -0.06, "mean_of_the_atoms_that_hold_it": {"Si": 3.05}}, "the_slab's_gap_on_these_k_points_eV": 4.45}, "frozen_removal_energy": {"about": "The energy to take the kicked atoms far away with every atom frozen, theirs and the slab's, as single points on the r²SCAN structure. The slab and the free atoms are each neutral, and each the lowest that a few starting spins led to. The other methods start from r²SCAN's electronic states, and only rVV10 has long-range dispersion. Nothing relaxes, so it's more than a desorption energy.", "eV": {"r²SCAN": 3.59, "r²SCAN+rVV10": 3.77, "PBEsol": 3.62, "RPBE": 2.72, "HSE06": 3.59}, "the_methods": "agree that it costs energy", "spread_eV": 1.06, "spread_%_of_r²SCAN's": 29.4, "moments_in_r²SCAN_μB": {"free NH₃": 0, "the slab that is left": 0.0}}, "trials_in_r²SCAN": [{"kick_eV": 3.987, "outcome": "NH₃ comes clear, but would fall back", "after_fs": 269, "steps_calculated": 180, "highest_rise_of_the_group's_centre_Å": 4.14, "binding_that_remains_eV": 0.12, "spare_eV": -0.19, "drift_of_the_total_energy_%_of_the_kick": 7.8}, {"kick_eV": 4.206, "outcome": "NH₃ leaves", "after_fs": 149, "steps_calculated": 100, "highest_rise_of_the_group's_centre_Å": 3.91, "binding_that_remains_eV": 0.12, "spare_eV": 0.02, "drift_of_the_total_energy_%_of_the_kick": 4.4}, {"kick_eV": 4.437, "outcome": "NH₃ leaves", "after_fs": 135, "steps_calculated": 92, "highest_rise_of_the_group's_centre_Å": 4.18, "binding_that_remains_eV": 0.11, "drift_of_the_total_energy_%_of_the_kick": 4.3}, {"kick_eV": 5.326, "outcome": "NH₃ leaves", "after_fs": 89, "steps_calculated": 65, "highest_rise_of_the_group's_centre_Å": 4.24, "kinetic_energy_along_the_normal_eV": 1.47, "binding_that_remains_eV": 0.11, "spare_eV": 1.26, "drift_of_the_total_energy_%_of_the_kick": 2.7}], "the_slowest_flight_that_left": {"about": "In r²SCAN, after the kick of 4.206 eV. The rise, the kinetic energy and the pull are along the normal, for the centre of mass of the kicked atoms with any ligands that hung on them, less any that have broken away. Their moment is that within the PAW spheres, which hold only part of it.", "columns": ["fs", "rise_Å", "kinetic_energy_eV", "the_cell's_potential_energy_eV", "pull_back_eV_per_Å", "moment_μB"], "rows": [[8.12, 0.53, 3.0, 1.16, 3.05, 0.0], [18.6, 1.05, 1.64, 2.4, 2.0, 0.0], [32.1, 1.54, 0.85, 3.17, 1.23, 0.0], [50.1, 2.01, 0.45, 3.37, 0.41, 0.0], [74.02, 2.53, 0.39, 3.01, 0.05, 0.0], [98.02, 3.01, 0.32, 3.0, 0.19, 0.0], [125.02, 3.51, 0.27, 3.15, 0.08, 0.0]], "hardest_pull_eV_per_Å": 3.06, "at_a_rise_of_Å": 0.44, "as_NH₃_comes_clear": {"angle_from_the_normal_deg": 27, "kinetic_energy_of_its_sideways_motion_eV": 0.06, "kinetic_energy_of_its_rotation_and_vibration_eV": 0.13, "kinetic_energy_of_the_slab_eV": 0.75, "largest_move_of_an_atom_of_the_slab_Å": 1.32}}, "tests_of_the_method": {"The frozen removal energy in r²SCAN on a shifted 2×2 mesh": {"eV": 3.59, "difference_eV": 0.0, "difference_%": 0.0}}, "structure": {"about": "In Å, with atoms counted from 0.", "cell": [[10.728, 0.0, 0.0], [0.593, 10.854, 0.0], [0.0, 0.0, 24.0]], "symbols": ["Si", "N", "Si", "N", "N", "N", "N", "Si", "N", "Si", "Si", "N", "N", "Si", "N", "Si", "N", "Si", "Si", "Si", "N", "N", "Si", "N", "N", "N", "H", "H", "H", "H", "H", "H", "H", "H", "H", "H", "H", "H", "H", "N", "Si", "Si", "N", "Si", "N", "Si", "N", "N", "Si", "N", "N", "N", "Si", "Si", "N", "Si", "N", "N", "Si", "Si", "Si", "Si", "Si", "Si", "N", "N", "N", "N", "N", "N", "N", "H", "N", "N", "H", "N", "H", "H", "Cl", "H", "H", "Cl", "H", "H", "Si", "Si", "N", "N", "N", "Si", "Si", "Si", "Si", "N", "N", "N", "N", "H", "N", "H", "N", "N", "H", "H", "H", "Cl", "H", "Cl", "H", "H", "H", "H", "H"], "positions": [[1.007, 4.578, 2.898], [3.734, 6.919, 3.282], [5.192, 1.868, 3.478], [8.811, 6.255, 3.483], [3.711, 2.662, 3.536], [5.474, 0.144, 3.553], [0.959, 6.191, 3.706], [7.428, 7.49, 3.714], [8.138, 0.096, 3.828], [2.231, 7.385, 3.867], [4.791, 5.75, 3.882], [10.335, 8.554, 4.019], [1.193, 3.546, 4.276], [10.277, 6.88, 4.401], [3.258, 10.443, 4.433], [10.619, 2.415, 4.501], [6.178, 6.616, 4.522], [6.696, 0.455, 4.708], [2.89, 3.427, 4.774], [9.291, 9.658, 4.783], [6.376, 2.136, 4.84], [7.897, 8.588, 4.904], [8.696, 4.95, 4.914], [9.094, 3.269, 4.985], [3.942, 4.813, 5.137], [2.371, 7.853, 5.543], [3.997, 7.335, 2.398], [3.483, 2.948, 2.589], [6.258, 10.457, 2.727], [11.187, 8.916, 3.608], [8.732, 0.884, 3.606], [2.967, 10.382, 3.474], [10.494, 4.26, 2.169], [2.188, 4.547, 2.0], [5.754, 2.33, 2.18], [6.981, 8.052, 2.418], [1.956, 8.568, 3.009], [5.228, 4.858, 2.786], [10.335, 1.802, 3.178], [0.391, 1.19, 5.483], [2.055, 0.783, 5.514], [3.3, 9.305, 5.757], [9.865, 5.913, 5.782], [7.567, 2.96, 5.808], [7.295, 4.695, 5.948], [6.702, 8.967, 6.153], [4.933, 8.927, 6.288], [3.005, 2.159, 5.928], [6.468, 6.205, 6.227], [9.85, 10.224, 6.464], [7.202, 10.632, 6.305], [2.336, 10.412, 6.737], [10.803, 0.119, 6.814], [1.976, 7.0, 7.161], [7.14, 7.6, 7.155], [8.551, 11.108, 7.283], [8.212, 2.005, 7.158], [0.849, 9.076, 9.423], [3.689, 2.23, 7.507], [4.719, 7.959, 7.752], [4.718, 10.688, 9.252], [9.602, 2.512, 8.182], [7.98, -1.098, 10.137], [7.801, 7.151, 8.705], [5.267, 9.065, 9.022], [7.496, -0.009, 8.925], [10.653, 1.09, 8.274], [8.728, 5.746, 8.41], [2.413, -0.19, 9.442], [8.854, 2.835, 9.699], [2.326, 2.51, 8.532], [7.038, 0.834, 9.27], [9.205, -0.256, 11.02], [8.942, 8.312, 9.299], [9.201, 0.727, 10.745], [4.499, 0.824, 7.945], [5.25, 0.521, 7.315], [5.609, 8.575, 9.848], [6.767, -1.669, 11.735], [8.503, 4.947, 8.998], [9.186, -0.349, 12.03], [5.43, 11.574, 10.97], [10.595, -1.08, 10.074], [7.849, 2.892, 9.816], [4.023, 5.0, 6.854], [10.099, 5.576, 7.425], [10.65, 3.931, 7.816], [4.69, 3.599, 7.545], [3.026, 7.933, 8.171], [10.569, 7.729, 9.309], [1.579, 4.059, 8.308], [2.529, 9.014, 9.439], [1.405, 1.218, 9.231], [11.138, 6.883, 7.909], [10.752, 6.756, 10.754], [0.958, 1.85, 10.796], [1.675, 4.63, 10.026], [9.353, 3.273, 10.463], [6.652, 6.753, 9.886], [6.834, 6.97, 10.857], [2.389, 5.267, 7.331], [5.039, 6.297, 7.215], [9.895, 6.402, 11.167], [2.699, 4.722, 10.294], [1.311, 3.844, 10.591], [2.53, -2.683, 11.263], [4.968, 3.791, 8.527], [4.693, 4.378, 10.666], [1.119, 5.487, 10.294], [1.796, 1.904, 11.381], [0.293, 1.279, 11.31], [11.311, 7.208, 11.476], [6.011, 5.953, 9.84]], "held_atoms": [0, 1, 2, 3, 4, 5, 6, 7, 8, 9, 10, 11, 12, 13, 14, 15, 16, 17, 18, 19, 20, 21, 22, 23, 24, 25, 26, 27, 28, 29, 30, 31, 32, 33, 34, 35, 36, 37, 38], "kicked_atoms": [96, 103, 104, 108], "direction_of_the_kick": [0, 0, 1], "moves_of_over_0.2_Å_by_the_end_of_the_trial_at_4.206_eV": {"N 69": [-0.05, 0.25, -0.16], "N 70": [-0.13, 0.01, -0.19], "H 71": [0.17, 0.0, 0.12], "N 72": [0.05, -0.15, 0.22], "H 74": [0.55, -0.29, 0.22], "H 80": [0.01, -0.14, 0.22], "H 82": [0.05, -0.19, 0.11], "H 83": [-0.05, 0.21, -0.07], "N 86": [-0.15, -0.02, -0.27], "Si 90": [-0.15, -0.24, -0.73], "N 94": [0.02, -0.31, -0.19], "N 96": [0.29, -0.71, 3.92], "H 102": [0.23, 0.11, 0.18], "H 103": [0.27, -1.0, 3.62], "H 104": [0.4, -0.1, 4.33], "Cl 107": [0.49, -0.26, -0.16], "H 108": [0.76, -0.56, 3.55], "H 109": [-0.69, 0.94, -0.34], "H 110": [1.3, 0.09, 0.23], "H 111": [0.38, -0.83, -0.48]}}, "run_times": ["r²SCAN relaxation in VASP (113 atoms): 369 s on 32 vCPUs (AMD EPYC).", "single point in VASP (r²SCAN), 8 runs (109 to 113 atoms): 44 to 141 s each on 32 vCPUs (AMD EPYC).", "single points of a free atom or molecule in VASP, in several spin states (r²SCAN), 5 runs (4 atoms): 27 to 51 s each on 16 vCPUs (AMD EPYC, Intel Xeon).", "a leg of a r²SCAN trajectory in VASP, 4 runs (113 atoms): 1,860 to 3,638 s each on 32 vCPUs (AMD EPYC).", "single points in VASP (r²SCAN, r²SCAN+rVV10, PBEsol, RPBE), 2 runs (109 to 113 atoms): 74 to 110 s each on 32 vCPUs (AMD EPYC).", "single points of a free atom or molecule in VASP, in several spin states (r²SCAN, r²SCAN+rVV10, PBEsol, RPBE) (4 atoms): 58 s on 16 vCPUs (AMD EPYC).", "r²SCAN single point in VASP, with Bader's charges by critic2 (113 atoms): 71 s on 32 vCPUs (AMD EPYC).", "single points in VASP (r²SCAN, HSE06), 2 runs (109 to 113 atoms): 276 to 315 s each on 32 vCPUs (AMD EPYC).", "single points of a free atom or molecule in VASP, in several spin states (r²SCAN, HSE06) (4 atoms): 64 s on 16 vCPUs (AMD EPYC)."]}